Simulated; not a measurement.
{"formula": "YCuOS", "space_group": "P4/nmm", "property": "orbital make-up of the electronic states", "method": {"name": "r²SCAN, with Löwdin's projections of the states", "program": "our DFT code", "known_error": "In our tests on 61 crystals, our DFT code and VASP agreed within 0.05 eV on a centre and 1 point on a share nine times in ten, but another choice of orbitals often changes a share by 10 to 60% of itself, and typically moves a centre by 0.1 eV, or by 0.3 for an early metal's d and 0.7 for a metal's p."}, "notes": ["Our DFT code projects the states on free atoms' orbitals, made orthogonal by Löwdin's method, and our own script averages over energy, so counts and shares are approximate.", "A shell's centre is the mean energy of the middle 80% of its filled states, over all its element's atoms, and its marks are the means around their 10% and 90% points. Its count includes its share of the bonds, so a formally empty shell has one too.", "What a shell has below the lowest energy that is counted, as in the 2s bands of N, O and F, is left out, so its count can be short.", "Energies are from the valence-band top, and states are counted down to −12 eV. A shell may have gaps between its marks, so its centre is a mean and needn't be a level. Weight in a distant band can pull a mark far out, and the centre too.", "The shares of the highest filled and the lowest empty state are means over any states that are degenerate with them. Those within 0.3 eV can differ, since a flatter band nearby can outweigh that state.", "The d shell of Y is wide enough to take in part of the neighbours' states, so its weight in the filled states can be too high.", "The remaining notes are on the crystal's structure and ground state.", "r²SCAN puts Cu's and Ag's filled d levels too high, so such a compound's gap is typically 0.6 to 1.1 eV too narrow, and can close."], "caution": "Some of these results are doubtful; see the notes after them.", "structure": {"origin_choice": 2, "cell": {"a": 3.809, "c": 8.348}, "sites": [["Y", "2c", 0.25, 0.25, 0.3636], ["Cu", "2a", 0.75, 0.25, 0], ["O", "2b", 0.75, 0.25, 0.5], ["S", "2c", 0.25, 0.25, 0.8262]], "relaxed_in": "r²SCAN", "starting_structure": "a calculated one from the Open Quantum Materials Database"}, "values": {"filled_shells": {"Y 4d": {"electrons_per_atom": 1.3, "centre_eV": -4.26, "lower_mark_eV": -5.7, "upper_mark_eV": -2.0}, "Cu 3d": {"electrons_per_atom": 9.8, "centre_eV": -2.1, "lower_mark_eV": -4.0, "upper_mark_eV": -0.8}, "O 2p": {"electrons_per_atom": 4.9, "centre_eV": -3.8, "lower_mark_eV": -5.1, "upper_mark_eV": -2.5}, "S 3p": {"electrons_per_atom": 4.9, "centre_eV": -3.91, "lower_mark_eV": -5.9, "upper_mark_eV": -0.6}}, "shares_within_0.3_eV_of_the_valence_band_top_percent": {"Cu 3d": 47, "S 3p": 46, "Y 4d": 3, "O 2p": 2, "the rest": 2}, "shares_within_0.3_eV_of_the_conduction_band_bottom_percent": {"S 3p": 17, "Y 4d": 10, "O 2p": 1, "the rest": 71}, "shares_of_the_highest_filled_state_percent": {"S 3p": 50, "Cu 3d": 44, "O 2p": 4, "Y 4d": 1, "the rest": 1}, "shares_of_the_lowest_empty_state_percent": {"S 3p": 14, "Y 4d": 8, "the rest": 78}}, "ground_state": {"method": "r²SCAN", "program": "our DFT code", "energy_above_hull_meV_per_atom": 36, "magnetic_order": "none"}, "notes_on_the_results": {"notes": ["The rest of the states lies in shells that aren't named, such as most elements' outer s, or in no orbital, as between the atoms. At the conduction-band bottom it is so large that the named shells are a poor description. Most metals' empty p shells aren't projected on, so their neighbours' counts and shares take in part of that weight."]}, "run_times": {"this_property": ["Our DFT code, r²SCAN single point with density of states (8 atoms, 147 k-points, 1,575-point k-mesh for the density of states): 8 s on 16 vCPUs (AMD EPYC)."]}}